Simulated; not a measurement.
{"formula": "RbNa3Ca4Cl12", "space_group": "Im-3", "property": "electric field gradients and quadrupole couplings", "method": {"name": "r²SCAN+rVV10", "program": "dft", "known_error": "In our tests on 74 crystals, 83 quadrupole couplings of various elements lay typically 10% from the measured ones, and within 25% four times in five, though small ones can be far off."}, "notes": ["The gradients are for atoms at rest. Vzz is the tensor's principal value of largest size. A coupling is the size of eQVzz/h, for the isotope's tabulated quadrupole moment Q (Stone, IAEA, INDC(NDS)-0833, 2021).", "The remaining notes are on the crystal's structure and ground state.", "The gap of a halide in r²SCAN+rVV10 is typically 25 to 35% too narrow, by our tests."], "values": {"sites": {"Rb": {"Vzz_1e21_V_per_m2": 0.0}, "Na": {"Vzz_1e21_V_per_m2": 1.69, "asymmetry": 0.14, "isotope": "23Na", "quadrupole_coupling_size_MHz": 4.25, "highest_NQR_line_MHz": 2.13}, "Ca": {"Vzz_1e21_V_per_m2": 0.05, "asymmetry": 0.0, "isotope": "43Ca", "quadrupole_coupling_size_MHz": 0.049, "highest_NQR_line_MHz": 0.01}, "Cl": {"Vzz_1e21_V_per_m2": 2.88, "asymmetry": 0.64, "Vzz_axis": "along ⟨100⟩", "isotope": "35Cl", "quadrupole_coupling_size_MHz": 5.69, "highest_NQR_line_MHz": 3.03}}}, "structure": {"cell": {"a": 10.226}, "sites": [["Rb", "2a", 0, 0, 0], ["Na", "6b", 0, 0.5, 0.5], ["Ca", "8c", 0.25, 0.25, 0.25], ["Cl", "24g", 0, 0.1818, 0.3045]], "relaxed_in": "r²SCAN+rVV10", "starting_structure": "a calculated one from the Alexandria database"}, "ground_state": {"method": "r²SCAN+rVV10", "program": "dft", "energy_above_hull_meV_per_atom": 24, "magnetic_order": "none"}, "notes_on_the_results": {"notes": ["By Löwdin's projections, Cl's p orbital along the axis of Vzz holds 1.83 electrons, and the two across it 1.90 each on average. These counts move charge from anions to cations, so they compare only between sites with like neighbours, and to about 0.03 electron. In our tests an imbalance of under 0.2 electron followed the gradient poorly."]}, "run_times": {"this_property": ["r²SCAN+rVV10 single point with electric field gradients (20 atoms, 5×5×5 k-mesh): 10 s on 16 vCPUs (Intel Xeon).", "r²SCAN+rVV10 single point (20 atoms, 5×5×5 k-mesh): 15 s on 16 vCPUs (Intel Xeon).", "Together these used 6.7 vCPU-minutes."]}}